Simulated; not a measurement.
{"formula": "Tl2AcPu3O12", "space_group": "C2/m", "property": "orbital make-up of the electronic states", "method": {"name": "r²SCAN+U (U = 1 eV on Pu), with Löwdin's projections of the states", "program": "dft", "known_error": "We haven't tested it with a U on an f shell, and without a U another choice of orbitals often changes a share by 10 to 60% of itself, and typically moves a centre by 0.1 eV, or by 0.3 for an early metal's d and 0.7 for a metal's p."}, "notes": ["The DFT code projects the states on free atoms' orbitals, made orthogonal by Löwdin's method, and our own script averages over energy, so counts and shares are approximate.", "A shell's centre is the mean energy of the middle 80% of its filled states, over all its element's atoms, and its marks are the means around their 10% and 90% points. Its count includes its share of the bonds, so a formally empty shell has one too.", "What a shell has below the lowest energy that is counted, as in the 2s bands of N, O and F, is left out, so its count can be short.", "Energies are from the valence-band top, and states are counted down to −12 eV, or −17 for Tl 6s. A shell may have gaps between its marks, so its centre is a mean and needn't be a level. Weight in a distant band can pull a mark far out, and the centre too.", "The U lowers the filled states of the shell that it acts on and raises the empty ones, so these figures depend on its size.", "In reality the 5f states of Pu are much changed by spin–orbit coupling and by correlation, which are left out, so their figures are only a rough guide.", "The shares of the highest filled and the lowest empty state are means over any states that are degenerate with them. Those within 0.3 eV can differ, since a flatter band nearby can outweigh that state.", "The rest of the states lies in shells that aren't named, such as most elements' outer s, or in no orbital, as between the atoms. Most metals' empty p shells aren't projected on, so their neighbours' counts and shares take in part of that weight.", "The d shells of Ac and Pu are wide enough to take in part of the neighbours' states, so their weight in the filled states can be too high.", "The f shell of Ac is empty in the free atom, so its count is mixed in from other states, and its weight in the filled states depends much on the projection.", "These states are calculated without spin–orbit coupling, which would split Tl 6p.", "The remaining notes are on the crystal's structure and ground state.", "With spin–orbit coupling a gap in r²SCAN+U is usually too narrow, so it needn't be nearer the real one than the gap without.", "r²SCAN+U can choose the wrong magnetic order, or give one to a crystal that really has none.", "With a U, an order of the f orbitals can distort a crystal far more than it really does."], "caution": "The crystal's structure or ground state is in some doubt; see the notes after the results.", "structure": {"cell": {"a": 11.952, "b": 8.101, "c": 7.114, "beta": 115.81}, "sites": [["Tl", "4i", 0.3826, 0, 0.5961], ["Ac", "2a", 0, 0, 0], ["Pu", "2c", 0, 0, 0.5], ["Pu", "4e", 0.25, 0.25, 0], ["O", "4i", 0.1393, 0, 0.4473], ["O", "4i", 0.2422, 0, 0.1015], ["O", "8j", 0.0701, 0.1734, 0.7381], ["O", "8j", 0.1512, 0.2938, 0.1309]], "relaxed_in": "r²SCAN+U (U = 1 eV on Pu)", "starting_structure": "a calculated one from the Alexandria database"}, "values": {"filled_shells": {"Tl 6s": {"electrons_per_atom": 1.8, "centre_eV": -2.98, "lower_mark_eV": -5.1, "upper_mark_eV": -0.8}, "Tl 6p": {"electrons_per_atom": 0.4, "centre_eV": -2.89, "lower_mark_eV": -4.5, "upper_mark_eV": -0.9}, "Ac 6d": {"electrons_per_atom": 0.9, "centre_eV": -3.03, "lower_mark_eV": -4.4, "upper_mark_eV": -1.0}, "Ac 5f": {"electrons_per_atom": 0.4, "centre_eV": -2.2, "lower_mark_eV": -4.0, "upper_mark_eV": -0.6}, "Pu 6d": {"electrons_per_atom": 1.6, "centre_eV": -3.59, "lower_mark_eV": -4.6, "upper_mark_eV": -2.1}, "Pu 5f": {"electrons_per_atom": 4.7, "centre_eV": -2.04, "lower_mark_eV": -3.4, "upper_mark_eV": -0.5}, "O 2p": {"electrons_per_atom": 4.4, "centre_eV": -2.51, "lower_mark_eV": -4.1, "upper_mark_eV": -0.7}}, "shares_within_0.3_eV_of_the_valence_band_top_percent": {"O 2p": 50, "Pu 5f": 43, "Tl 6s": 1, "Ac 6d": 1, "Pu 6d": 1, "the rest": 3}, "shares_within_0.3_eV_of_the_conduction_band_bottom_percent": {"Pu 5f": 87, "O 2p": 9, "Ac 6d": 1, "Pu 6d": 1, "the rest": 2}, "shares_of_the_highest_filled_state_percent": {"O 2p": 55, "Pu 5f": 40, "Ac 5f": 1, "Pu 6d": 1, "the rest": 3}, "shares_of_the_lowest_empty_state_percent": {"Pu 5f": 89, "O 2p": 6, "Ac 6d": 2, "Tl 6p": 1, "the rest": 3}, "other_spins_edge_below_the_valence_band_top_eV": 0.0, "other_spins_edge_above_the_conduction_band_bottom_eV": 0.12, "top_and_bottom_have_opposite_spins": true}, "ground_state": {"method": "r²SCAN+U", "program": "dft", "energy_above_hull_meV_per_atom": 158, "magnetic_order": "ferrimagnetic", "kind_of_order_is_decided_in_this_method": false}, "notes_on_the_results": {"notes": ["The remaining notes are on the crystal's structure and ground state.", "The crystal's relaxation began in space group R-3m with 18 atoms in the primitive cell, and didn't keep that symmetry.", "The ground state's moments on plutonium are the spins alone, without the orbital moments that spin–orbit coupling brings. The real moments on plutonium, and their order, may be quite different, or they may vanish.", "The magnetic order is undecided, since the lowest states are too close to rank with confidence.", "The gap depends on the order: in r²SCAN+U and on the same k-points, another state, with opposed spins and no net moment, has a gap that is 0.05 eV wider.", "The electrons with a U may settle in several states, and this is the lowest that a search found in this cell."]}, "run_times": {"this_property": ["r²SCAN+U single point with density of states (18 atoms, 4×4×4 k-mesh, 9×9×9 k-mesh for the density of states, spin-polarised): 7.5 min on 16 vCPUs (Intel Xeon)."]}}